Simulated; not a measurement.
{"formula": "Ni6SbSe2", "space_group": "I4mm", "property": "Bader charges", "method": {"name": "r²SCAN, with Bader's analysis of the density", "program": "our DFT code", "known_error": "In our tests on over 100 crystals, our DFT code's and VASP's mean charges of an element differed by 0.01 e in the median, and by about 0.3 e at most, in perchlorates, where our DFT code's match a calculation with all the electrons."}, "notes": ["Sites are numbered by element in the order of the structure's list, and are given only where an element's atoms differ by 0.05 e or more.", "A Bader charge is not an oxidation state: in a salt it's usually smaller, and in an alloy it also counts how the atoms share the space.", "Our own script averages the atoms' charges, and gives any maximum of the density on a bond between two like atoms of a non-metal or metalloid to those atoms.", "Electrons between the atoms, as in an electride, count as an atom's unless the density has a maximum there.", "The values leave out spin–orbit coupling."], "caution": "The crystal's structure or ground state is in some doubt; see the notes after the results.", "structure": {"cell": {"a": 3.686, "c": 18.436}, "sites": [["Ni", "2a", 0, 0, 0], ["Ni", "2a", 0, 0, 0.3], ["Ni", "4b", 0, 0.5, 0.0992], ["Ni", "4b", 0, 0.5, 0.3991], ["Sb", "2a", 0, 0, 0.498], ["Se", "2a", 0, 0, 0.176], ["Se", "2a", 0, 0, 0.8158]], "relaxed_in": "r²SCAN", "starting_structure": "a calculated one, made by putting other elements into a structure from the Materials Project or the Crystallography Open Database and relaxing it with the learned potential PET-OMat"}, "values": {"mean_charges_e": {"Ni": 0.09, "Sb": 0.3, "Se": -0.43}, "charges_of_unlike_sites_e": {"Ni1": -0.11, "Ni2": 0.3, "Ni3": 0.13, "Ni4": 0.06}, "mean_basin_volumes_Å3": {"Ni": 11.3, "Sb": 16.3, "Se": 20.6}}, "ground_state": {"method": "r²SCAN", "program": "our DFT code", "energy_above_hull_meV_per_atom": 48, "magnetic_order": "ferromagnetic", "kind_of_order_is_decided_in_this_method": false}, "notes_on_the_results": {"notes": ["The remaining notes are on the crystal's structure and ground state.", "The magnetic order is undecided, since the lowest states are too close to rank with confidence. DFT often gives a metal weak moments that the real one lacks, so this one's may not be real."]}, "run_times": {"this_property": ["Our DFT code, r²SCAN single point with Bader charges (9 atoms, 784 k-points, spin-polarised): 4.9 min on 4 vCPUs (AMD EPYC)."]}}